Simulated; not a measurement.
{"formula": "ZrIn2", "space_group": "Cmmm", "property": "optical response and colour of a metal", "method": {"name": "r²SCAN", "program": "dft", "known_error": "In our tests on 21 metals, its reflectance near 633 nm missed the measured one by 4 percentage points in the median, but by 19 to 28 in copper, TiN and AuAl₂, and in an earlier test by 38 in VN."}, "notes": ["The spectrum is that of independent particles, without local fields or spin–orbit coupling. The free electrons' damping isn't calculated, but taken as 0.1 eV. The transitions between bands are smeared by 0.1 eV, and their lifetimes, which would smooth peaks and dips, are left out.", "A reflectance is a flat surface's at normal incidence, and the colour is that of its mirror reflection in daylight. They and ε are means over polarisations. The film is free-standing and has that mean ε, and the sunlight is AM1.5G. The sphere is far smaller than the wavelength, and a value for a range is a mean over photon energy.", "The lowest plasmon is taken as the first energy at which ε₁ rises through zero with an ε₂ under 2, or under 5 if that zero is sharp. The strongest peak of energy loss can lie far higher. Over 8 eV ε₁ often grazes zero, so the plasmon can be many eV wide, and another zero could have counted. Its energy hasn't been tested against measurement."], "values": {"unscreened_plasma_energy_of_free_electrons_eV": 3.78, "least_unscreened_plasma_energy_over_polarisations_eV": 3.04, "polarisation_of_plasmon_and_onset": "along b", "lowest_plasmon_eV": 13.54, "interband_onset_eV": null, "reflectance_percent": {"450 nm": 54, "550 nm": 55, "633 nm": 54, "650 nm": 53}, "permittivity_at_633_nm": {"ε1": 5.7, "ε2": 25}, "interband_ε2": {"0.5 eV": 43, "0.75 eV": 32, "1 eV": 34, "1.25 eV": 27, "1.5 eV": 25, "2 eV": 25, "3 eV": 18, "5 eV": 11}, "colour_CIELAB": {"L*": 79, "a*": 0, "b*": 0, "C*": 0}, "sunlight_absorbed_by_an_opaque_piece_percent": 44, "daylight_through_a_10_nm_film_percent": 19, "width_of_hyperbolic_range_eV": 0.0, "absorption_of_a_small_sphere_in_water_um2_per_um3": {"400 to 700 nm": 12, "700 to 1350 nm": 4.8}, "mean_interband_ε2_from_800_to_2500_nm": 31}, "structure": {"cell": {"a": 4.337, "b": 13.712, "c": 4.475}, "sites": [["Zr", "4i", 0, 0.3456, 0], ["In", "2a", 0, 0, 0], ["In", "2c", 0.5, 0, 0.5], ["In", "4j", 0, 0.1762, 0.5]], "relaxed_in": "r²SCAN", "starting_structure": "a calculated one from the Alexandria database"}, "ground_state": {"method": "r²SCAN", "program": "dft", "energy_above_hull_meV_per_atom": 0, "magnetic_order": "none"}, "notes_on_the_results": {"notes": ["The free electrons' plasma energy is 3.78 eV (4.0 along a, 4.2 along b and 3.0 along c). The plasmon is given for light polarised along b, where the crystal conducts best. That polarisation's ε₁ first rises through zero at 0.93 eV, but with an ε₂ of 35 that is too damped to count as a plasmon. The lowest zero that is sharp, or has little loss, is the plasmon at 13.54 eV.", "For light polarised along b, the ε₂ of the transitions between bands is already over 1 at 0.3 eV, the lowest energy that is looked at, so no onset is given. A clear window, in which it stays under 1 just above the plasmon, is looked for only where the plasmon lies under 5 eV.", "At 633 nm, depending on the polarisation, it reflects 54% along a, 57% along b and 50% along c, a contrast of 7 points.", "The absorption of a small sphere of it in water has no strong, clear peak between 0.5 and 5 eV, but rises to 48 μm² per μm³ by 5 eV. The sphere's plasmon needs ε₁ near −3.5 and a small ε₂.", "From 2.13 eV to 2.99 eV, ε₁ is negative for one polarisation and positive for another, and that is the widest of several such stretches. But to count as hyperbolic it has to be larger in size than ε₂ in both, and no such range is 0.05 eV wide. Within that stretch it comes nearest at 2.45 eV, where ε is 4.4 + 22i along a, −4.2 + 21i along b and 4.2 + 23i along c."]}, "run_times": {"this_property": ["r²SCAN single point with independent-particle optics (6 atoms, 480 k-points, 240-point k-mesh for the optics, 88 bands, k·p interpolation between the k-points): 64 s on 4 vCPUs (AMD EPYC)."]}}